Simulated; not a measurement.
{"formula": "YSc3Ru2", "space_group": "P4/mmm", "property": "plasma frequency and Fermi velocity", "method": {"name": "r²SCAN", "program": "The DFT code and BoltzTraP2 26.3.1", "known_error": "In our tests on 28 metals, its plasma frequencies missed the measured ones by 13% in the median and were mostly too high, most of all in the magnets Fe and FeSn, at 1.7 and 2.6 times the measured."}, "notes": ["BoltzTraP2 interpolated the bands from 1020 irreducible k-points. The sums over the Fermi surface are at 300 K, without spin–orbit coupling. The plasma frequency is Drude's, unscreened. All electrons are taken to have one mean free path λ, which isn't calculated. Correlations that make electrons heavier are left out.", "These are the figures of the magnetic order that is given, and can change much with that order."], "caution": "The crystal's structure or ground state is in some doubt; see the notes after the results.", "values": {"plasma_frequency_eV": 3.59, "rms_fermi_velocity_1e5_m_per_s": 3.8, "resistivity_times_mean_free_path_1e-16_ohm_m2": 15.6, "lowest_plasma_frequency_eV": 3.27, "highest_plasma_frequency_eV": 3.74, "resistivity_times_mean_free_path_along_best_axis_1e-16_ohm_m2": 14.7, "resistivity_times_mean_free_path_along_worst_axis_1e-16_ohm_m2": 17.9, "spin_polarisation_of_current_percent": 4}, "structure": {"cell": {"a": 3.249, "c": 11.648}, "sites": [["Y", "1a", 0, 0, 0], ["Sc", "1d", 0.5, 0.5, 0.5], ["Sc", "2h", 0.5, 0.5, 0.2363], ["Ru", "2g", 0, 0, 0.3595]], "relaxed_in": "r²SCAN", "starting_structure": "a calculated one from the Alexandria database"}, "ground_state": {"method": "r²SCAN", "program": "dft", "energy_above_hull_meV_per_atom": 54, "magnetic_order": "ferromagnetic", "kind_of_order_is_decided_in_this_method": false}, "notes_on_the_results": {"notes": ["The plasma frequency is 3.74 eV in the ab plane and 3.27 along c, with a root mean square of 3.59.", "The resistivity times λ is 14.7 × 10⁻¹⁶ Ω m² in the ab plane and 17.9 along c, with a harmonic mean of 15.6.", "The mean plasma frequency is 2.58 eV for the majority spin and 2.49 eV for the minority spin, which add in squares. In these sums the two spins have 0.37 and 0.33 states per eV and atom, with root-mean-square velocities of 3.75 and 3.85 × 10⁵ m/s. With one relaxation time, the current's spin polarisation is 4%, in favour of the majority spin.", "The remaining notes are on the crystal's structure and ground state.", "The magnetic order is undecided, since the lowest states are too close to rank with confidence. DFT often gives a metal weak moments that the real one lacks, so this one's may not be real."]}, "run_times": {"this_property": ["r²SCAN single point with band energies, 7 runs (6 atoms, 726 k-points, spin-polarised): from 12 s (bands at 72 k-points) to 25 s (bands at 1,020 k-points) on 16 vCPUs (AMD EPYC), summing to 2.0 min.", "BoltzTraP2, band interpolation and Boltzmann transport, 4 runs (6 atoms, 14 bands): from 5 s (72 irreducible k-points) to 11 s (1,020 irreducible k-points) on 4 vCPUs (AMD EPYC), summing to 30 s.", "Together these used 34 vCPU-minutes."]}}